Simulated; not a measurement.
{"title": "On MnCl₂(10-14), one Mn atom takes 1 THF", "sort": "ligand addition", "process": "A model of a step in thermal atomic layer etching. Materials and reagents are varied systematically, so this pair needn't be a known or workable etch.", "surface": "MnCl₂(10-14). The reacting atom is one of the top Mn atoms, chosen for its low coordination. It starts with 5 Cl as neighbours, of which no Cl is terminal.", "notation": "Each energy is that of its equation's right side less the left, so it's negative where energy is released. What isn't in square brackets is a gas. THF is tetrahydrofuran.", "series": [{"series": "On chlorides, heavier halides and chlorinated surfaces, a metal atom takes 1 THF", "what_changes": "the surface", "here": "MnCl₂(10-14)"}, {"series": "On the (10-14) face of a dichloride of the CdCl₂ type, a metal atom takes 1 THF", "what_changes": "the compound", "here": "MnCl₂"}, {"series": "On MnCl₂(10-14), one Mn atom takes 1 of a neutral base", "what_changes": "the ligand", "here": "THF"}, {"series": "On MnCl₂(10-14), one Mn atom takes one THF after another", "what_changes": "their number", "here": 1}], "method": {"slab": "The slab was cut from the crystal, at r²SCAN+rVV10's lattice, as a stoichiometric and nonpolar one whose ending the learned potential PET-MAD chose. Both its sides were relaxed in r²SCAN+rVV10 before its lowest atoms were held. Its ions start in high spin, all parallel. The searches for lower electronic states keep that order, and no Hubbard U is used. For this record DFT relaxed all but the 18 held atoms of the slab's 72 (Mn₂₄Cl₄₈), in a periodic cell of 13.15 by 13.15 Å at 66° (1.58 nm²) that is 27.5 Å high.", "dft": "Plane-wave PAW DFT in our DFT code, with a cutoff of 570 eV (around which the plane waves fade out), the Γ point alone, Gaussian smearing of 0.02 eV and a dipole correction. Each gas is one molecule in a box, at the same cutoff. Structures were converged on r²SCAN+rVV10's own forces, to 0.03 eV/Å unless a doubt says otherwise, by our optimiser, in which a learned potential only chooses the next point. Each energy is then a single point with a search for lower electronic states, magnetic ones included. The values in HSE06-D3(BJ), rev-vdW-DF2, RPBE and ωB97M-V are such single points on r²SCAN+rVV10's structures, and not those methods' own minima or saddles. RPBE has no dispersion term, so can put a state that dispersion binds, as it does a large adsorbed molecule, far too high.", "search": "Each changed surface was searched with the potential PET-MAD-S 1.6, learned from r²SCAN without spin, with D3(BJ) added, in 144 to 480 relaxations from random starts, short hot dynamics, ligands placed anew and hops of anions. That potential was shown Mg in place of Mn. The lowest forms were then annealed and ranked again by a second learned potential, for further starts. Only forms in which every ligand is whole and bonded to the reacting atom, and no other metal atom has moved by over 1.6 Å, were counted. Those counts include a deeper search, from new starts and with more moves of anions, for the surface without its Mn atom and 2 Cl. The vacancy was also searched without the limit on moves, which gained 0.1 eV at most. Molecules' shapes and spins were searched with the learned potential OrbMol-v2. DFT relaxed the lowest one or few of each, and its own lowest is given. A lower form may exist.", "crystal": "The bulk crystal is MnCl₂ in the space group R-3m, relaxed in r²SCAN+rVV10, with a 7×7×7 mesh of k-points. It starts as a ferromagnet, and its largest moment in μB ends at 4.6 in HSE06-D3(BJ), 4.6 in RPBE, 4.5 in rev-vdW-DF2, 4.6 in r²SCAN+rVV10 and 4.6 in ωB97M-V."}, "known_errors": ["This sort of step hasn't been checked against measurements on surfaces.", "A search with twice the effort and another seed led DFT to a form of one of the changed surfaces over 0.1 eV lower in 11 of 46 repeated cases (by up to 1.33 eV). Those repeats were made without any deeper search. On halides, slabs with 1.5 to 2.1 times the atoms changed 12 cases' energies by 0.076 eV on average (2.1% of their mean size), and by at most 0.22. VASP, on the same structures and where it found the same total moments, changed 26 cases' energies by 0.035 eV on average (1.3% of their mean size), and by at most 0.18. A finer k-mesh changed 24 cases' energies by 0.007 eV on average (0.2% of their mean size), and by at most 0.08.", "With two or more ligands on the atom, one search alone can miss a far lower form. ", "Molecules and crystals passed our check of the changes between like cases, against measured or tabulated enthalpies, which include the vibrations that these energies lack. r²SCAN+rVV10's mean errors, with their shares of the enthalpies' mean size, were 0.17 eV (5%) for 19 sublimations of halides, 0.10 eV (9%) for 13 gaseous dimers and adducts, 0.31 eV (33%) for 9 gas reactions that each exchange two to four F for Cl (half of it from InF₃ alone) and 0.33 eV (35%) for 4 reactions that form gaseous acetylacetonates. In the first two groups its values mostly lie above the enthalpies. On r²SCAN+rVV10's structures the four shares were 4, 8, 50 and 52% in HSE06-D3(BJ); 11, 10, 39 and 46% in rev-vdW-DF2; 43, 42, 41 and 53% in RPBE; 4, 5, 35 and 24% in ωB97M-V.", "Energies are electronic ones, extrapolated to no smearing, with no zero-point, thermal or entropy terms and no spin–orbit coupling. They hold for this slab and coverage, and the slab's size wasn't varied for this case.", "These are differences between minima. No barrier was calculated, nor any decomposition of the ligands, and each gas is the one written molecule, though some would condense or form larger ones."], "values": [{"quantity": "energy to take up the last ligand", "definition": "[the starting surface] + THF → [the surface with 1 THF on its Mn atom]", "eV": {"r²SCAN+rVV10": -1.05, "HSE06-D3(BJ)": -1.0, "rev-vdW-DF2": -0.92, "RPBE": -0.32, "ωB97M-V": -1.1}, "agreement": "The 4 methods with dispersion agree on the sign, and span 0.18 eV, or 17% of r²SCAN+rVV10's value. RPBE, without dispersion, has the same sign as r²SCAN+rVV10."}, {"quantity": "energy for the atom to leave with its ligands", "definition": "[the surface with 1 THF on its Mn atom] → [the surface without its Mn atom and 2 Cl] + MnCl₂(THF)", "eV": {"r²SCAN+rVV10": 2.81, "HSE06-D3(BJ)": 3.01, "rev-vdW-DF2": 2.32, "RPBE": 0.8, "ωB97M-V": 3.1}, "agreement": "The 4 methods with dispersion agree on the sign, and span 0.78 eV, or 28% of r²SCAN+rVV10's value. RPBE, without dispersion, has the same sign as r²SCAN+rVV10."}, {"quantity": "energy for the atom to leave as its plain halide", "definition": "[the starting surface] → [the surface without its Mn atom and 2 Cl] + MnCl₂", "eV": {"r²SCAN+rVV10": 2.81, "HSE06-D3(BJ)": 3.01, "rev-vdW-DF2": 2.31, "RPBE": 1.07, "ωB97M-V": 3.09}, "agreement": "The 4 methods with dispersion agree on the sign, and span 0.78 eV, or 28% of r²SCAN+rVV10's value. RPBE, without dispersion, has the same sign as r²SCAN+rVV10."}, {"quantity": "energy of the whole removal from this site", "definition": "[the starting surface] + THF → [the surface without its Mn atom and 2 Cl] + MnCl₂(THF)", "eV": {"r²SCAN+rVV10": 1.76, "HSE06-D3(BJ)": 2.01, "rev-vdW-DF2": 1.39, "RPBE": 0.48, "ωB97M-V": 2.0}, "agreement": "The 4 methods with dispersion agree on the sign, and span 0.62 eV, or 35% of r²SCAN+rVV10's value. RPBE, without dispersion, has the same sign as r²SCAN+rVV10."}, {"quantity": "energy of the whole removal from the bulk crystal", "definition": "[one Mn atom's share of the bulk crystal] + THF → MnCl₂(THF)", "eV": {"r²SCAN+rVV10": 1.24, "HSE06-D3(BJ)": 1.41, "rev-vdW-DF2": 0.98, "RPBE": 0.27, "ωB97M-V": 1.38}, "agreement": "The 4 methods with dispersion agree on the sign, and span 0.43 eV, or 35% of r²SCAN+rVV10's value. RPBE, without dispersion, has the same sign as r²SCAN+rVV10."}], "states": {"about": "All of these are r²SCAN+rVV10's, unless a key names another method. An atom's number is its place in the cell, and a bonded neighbour is any atom within about 1.3 times the sum of the covalent radii. Atoms' moments are Hirshfeld's. A slab's gap and edges are those of the whole thin slab at its k-points, surface states and underside included, so they aren't the material's own. Where a molecule has no bound empty level, its LUMO is a state of its box. The dipole is the whole cell's, and is positive where its positive end is on top. Numbers differ from state to state. Positions are those of the reacting atom, its ligands and their bonded neighbours, or of the atoms around a vacancy, with the vacuum along +z.", "each": [{"state": "the starting surface", "formula": "Mn₂₄Cl₄₈", "bonded_neighbours_Å": {"Mn10": "Cl62 2.41, Cl61 2.41, Cl28 2.46, Cl59 2.59, Cl60 2.59"}, "bonds_that_tie_it_to_the_surface_Å": {"Mn10": [2.41, 2.41, 2.46, 2.59, 2.59]}, "bader_charges_e": {"Mn10": 1.41}, "moments_muB": {"cell": 120.0, "Mn10": 4.63, "sizes on the other Mn": "4.61 to 4.63"}, "gap_eV": {"r²SCAN+rVV10": 2.5, "HSE06-D3(BJ)": 4.2}, "band_edges_from_the_vacuum_eV": {"r²SCAN+rVV10": {"highest_filled": -6.2, "lowest_empty": -3.71}, "HSE06-D3(BJ)": {"highest_filled": -7.09, "lowest_empty": -2.89}}, "dipole_e_Å": 0.0, "positions_Å": "Mn10 12.88 0.41 13.81; Cl28 13.06 0.14 11.37; Cl59 15.41 -0.12 13.95; Cl60 12.34 -2.12 13.95; Cl61 13.61 2.65 14.31; Cl62 10.54 0.65 14.31"}, {"state": "the surface with 1 THF on its Mn atom", "formula": "Mn₂₄C₄H₈OCl₄₈", "other_starts_relaxed_by_dft_lie_higher_by_eV": [0.01, 0.03, 0.05], "bonded_neighbours_Å": {"Mn10": "O73 2.14, Cl62 2.46, Cl61 2.46, Cl28 2.57, Cl59 2.65, Cl60 2.66"}, "bonds_that_tie_it_to_the_surface_Å": {"Mn10": [2.46, 2.46, 2.57, 2.65, 2.66]}, "ligands'_bonds_to_metal_atoms_Å": ["THF: O73–Mn10 2.14"], "rise_from_its_starting_place_Å": 0.29, "bader_charges_e": {"Mn10": 1.46, "O73": -1.13, "sum over the ligands": 0.05}, "moments_muB": {"cell": 120.0, "Mn10": 4.61, "sizes on the other Mn": "4.61 to 4.63"}, "gap_eV": {"r²SCAN+rVV10": 2.5, "HSE06-D3(BJ)": 4.21}, "band_edges_from_the_vacuum_eV": {"r²SCAN+rVV10": {"highest_filled": -5.32, "lowest_empty": -2.82}, "HSE06-D3(BJ)": {"highest_filled": -6.23, "lowest_empty": -2.01}}, "dipole_e_Å": 0.77, "positions_Å": "Mn10 12.95 0.31 14.10; Cl28 13.07 0.12 11.54; Cl59 15.56 -0.10 13.95; Cl60 12.27 -2.26 13.95; Cl61 13.64 2.67 14.28; Cl62 10.51 0.62 14.28; O73 13.21 -0.08 16.18; C74 14.04 -1.10 16.80; C75 13.55 -1.16 18.24; C76 13.17 0.30 18.50; C77 12.51 0.70 17.20; H78 13.91 -2.02 16.24; H79 15.08 -0.77 16.74; H80 12.66 -1.80 18.31; H81 14.31 -1.54 18.91; H82 14.07 0.89 18.68; H83 12.50 0.42 19.36; H84 12.61 1.75 16.94; H85 11.45 0.42 17.17"}, {"state": "THF", "formula": "C₄H₈O", "bader_charges_e": {"O1": -1.09}}, {"state": "the surface without its Mn atom and 2 Cl", "formula": "Mn₂₃Cl₄₆", "bonded_neighbours_Å": {"Cl27": "Mn22 2.41, Mn23 2.41", "Cl58": "Mn21 2.30, Mn22 2.53", "Cl59": "Mn14 2.30, Mn23 2.53", "Mn22": "Cl27 2.41, Cl58 2.53, Cl52 2.53, Cl57 2.61, Cl48 2.61, Cl46 2.66", "Mn23": "Cl27 2.41, Cl59 2.53, Cl52 2.53, Cl44 2.61, Cl55 2.61, Cl50 2.66", "Mn21": "Cl58 2.30, Cl63 2.35, Cl57 2.43, Cl56 2.44", "Mn14": "Cl59 2.30, Cl60 2.35, Cl44 2.43, Cl45 2.44"}, "moments_muB": {"cell": 115.0, "sizes on the other Mn": "4.60 to 4.63"}, "gap_eV": {"r²SCAN+rVV10": 2.47, "HSE06-D3(BJ)": 4.17}, "dipole_e_Å": 0.17, "positions_Å": "Mn14 9.83 -2.12 13.86; Mn21 16.43 2.19 13.86; Mn22 15.44 -0.28 11.58; Mn23 12.49 -2.21 11.58; Cl27 13.07 0.13 11.41; Cl58 15.49 0.10 14.08; Cl59 12.12 -2.10 14.08"}, {"state": "MnCl₂(THF)", "formula": "MnC₄H₈OCl₂", "other_starts_relaxed_by_dft_lie_higher_by_eV": [0.03], "bonded_neighbours_Å": {"Mn1": "O4 2.11, Cl3 2.21, Cl2 2.21"}, "bader_charges_e": {"Mn1": 1.36, "Cl2": -0.71, "Cl3": -0.71, "O4": -1.13}, "moments_muB": {"molecule": 5.0, "Mn1": 4.64, "Cl2": 0.13, "Cl3": 0.13}, "homo_lumo_gap_eV": {"r²SCAN+rVV10": 3.52, "HSE06-D3(BJ)": 5.09}, "positions_Å": "Mn1 8.45 7.31 8.17; Cl2 9.53 5.93 9.51; Cl3 6.73 7.99 6.97; O4 9.83 8.88 7.90; C5 11.17 8.93 8.47; C6 11.54 10.40 8.42; C7 10.87 10.85 7.12; C8 9.55 10.11 7.16; H9 11.12 8.49 9.46; H10 11.83 8.33 7.84; H11 11.10 10.93 9.28; H12 12.61 10.56 8.43; H13 10.73 11.93 7.06; H14 11.47 10.54 6.27; H15 8.78 10.65 7.71; H16 9.15 9.83 6.19"}, {"state": "MnCl₂", "formula": "MnCl₂", "bonded_neighbours_Å": {"Mn1": "Cl2 2.16, Cl3 2.16"}, "bader_charges_e": {"Mn1": 1.31, "Cl3": -0.66}, "moments_muB": {"molecule": 5.0, "Mn1": 4.75, "Cl2": 0.13, "Cl3": 0.13}}]}, "run_times": ["r²SCAN+rVV10 relaxation in our DFT code, with the learned potential PET-MAD choosing the steps, 7 runs (69 to 85 atoms): 179 to 804 s each on 16 vCPUs (AMD EPYC, Intel Xeon).", "r²SCAN+rVV10 single point in our DFT code, with a search for lower electronic states, 7 runs (69 to 85 atoms): 123 to 747 s each on 16 vCPUs (AMD EPYC, AMD EPYC 9755, Intel Xeon).", "search for low forms with the learned potential PET-MAD and D3(BJ), 5 runs (69 to 85 atoms): 584 to 1,474 s each on 16 vCPUs (AMD EPYC, Intel Xeon).", "search for low forms with the learned potential PET-MAD and D3(BJ) (72 atoms): 858 s on 32 vCPUs (AMD EPYC).", "rev-vdW-DF2 single point in our DFT code, with a search for lower electronic states, 4 runs (69 to 85 atoms): 45 to 86 s each on 16 vCPUs (AMD EPYC, Intel Xeon).", "RPBE single point in our DFT code, with a search for lower electronic states, 4 runs (69 to 85 atoms): 33 to 53 s each on 16 vCPUs (AMD EPYC).", "HSE06-D3(BJ) single point in our DFT code, with a search for lower electronic states, 3 runs (69 to 72 atoms): 20 to 24 s each on one H200.", "ωB97M-V single point in our DFT code, with a search for lower electronic states, 2 runs (69 to 72 atoms): 53 to 66 s each on one H200.", "anneals by molecular dynamics, and relaxations with a learned potential, and not DFT, 3 runs (69 to 85 atoms): 101 to 120 s each on one shared H100.", "HSE06-D3(BJ) single point in our DFT code, with a search for lower electronic states (85 atoms): 1,034 s on 16 vCPUs (Intel Xeon).", "a run of our DFT code that needed more memory (85 atoms): 1,302 s on 16 vCPUs (Intel Xeon 6975P-C).", "ωB97M-V single point in our DFT code, with a search for lower electronic states, 2 runs (69 to 85 atoms): 59 to 72 s each on one H100.", "search for a molecule's low forms with the learned potential OrbMol-v2, 3 runs (3 to 16 atoms): 20 to 88 s each on 8 vCPUs (AMD EPYC, Intel Xeon).", "r²SCAN+rVV10 relaxation of a molecule in our DFT code, with the learned potential OrbMol-v2 choosing the steps, 4 runs (3 to 16 atoms): 16 to 406 s each on 16 vCPUs (AMD EPYC, Intel Xeon).", "r²SCAN+rVV10 single point of a molecule in our DFT code, with a search for lower electronic states, 2 runs (3 to 13 atoms): 41 to 61 s each on 8 vCPUs (AMD EPYC).", "rev-vdW-DF2 single point of a molecule in our DFT code, with a search for lower electronic states, 2 runs (3 to 13 atoms): 26 to 35 s each on 8 vCPUs (AMD EPYC).", "RPBE single point of a molecule in our DFT code, with a search for lower electronic states, 2 runs (3 to 13 atoms): 13 to 20 s each on 8 vCPUs (AMD EPYC).", "HSE06-D3(BJ) single point of a molecule in our DFT code, with a search for lower electronic states (13 atoms): 38 s on 8 vCPUs (AMD EPYC).", "a run of our DFT code that needed more memory (13 atoms): 41 s on 8 vCPUs (AMD EPYC).", "ωB97M-V single point of a molecule in our DFT code, with a search for lower electronic states, 2 runs (3 to 13 atoms): 18 to 23 s each on one H200.", "r²SCAN+rVV10 single point of a molecule in our DFT code, with a search for lower electronic states, 2 runs (16 atoms): 128 to 176 s each on 16 vCPUs (Intel Xeon).", "rev-vdW-DF2 single point of a molecule in our DFT code, with a search for lower electronic states (16 atoms): 56 s on 16 vCPUs (Intel Xeon).", "RPBE single point of a molecule in our DFT code, with a search for lower electronic states (16 atoms): 28 s on 16 vCPUs (AMD EPYC).", "HSE06-D3(BJ) single point of a molecule in our DFT code, with a search for lower electronic states (16 atoms): 74 s on 16 vCPUs (AMD EPYC).", "ωB97M-V single point of a molecule in our DFT code, with a search for lower electronic states (16 atoms): 209 s on 16 vCPUs (AMD EPYC).", "HSE06-D3(BJ) single point of a molecule in our DFT code, with a search for lower electronic states (3 atoms): 15 s on one H200.", "r²SCAN+rVV10 single point of the bulk crystal in our DFT code, with a search for lower electronic states (3 atoms): 7 s on 16 vCPUs (AMD EPYC).", "rev-vdW-DF2 single point of the bulk crystal in our DFT code, with a search for lower electronic states (3 atoms): 6 s on 16 vCPUs (AMD EPYC).", "RPBE single point of the bulk crystal in our DFT code, with a search for lower electronic states (3 atoms): 6 s on 16 vCPUs (AMD EPYC).", "HSE06-D3(BJ) single point of the bulk crystal in our DFT code, with a search for lower electronic states (3 atoms): 14 s on one H100.", "ωB97M-V single point of the bulk crystal in our DFT code, with a search for lower electronic states (3 atoms): 23 s on one H200."]}